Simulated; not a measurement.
{"formula": "Fe2V4O13", "space_group": "P2_1/c", "property": "refractive index and optical absorption", "method": {"name": "r²SCAN+U by independent particles, moved to HSE06's gap, without excitons, local fields, phonons or spin–orbit coupling", "program": "dft", "known_error": "We have no test on magnets, and in our tests on 54 other crystals with direct gaps over 1.2 eV, it missed the refractive index measured below the gap by 3% on average."}, "notes": ["In a magnet one shift for all transitions is crude, and those within an ion's own shell, which colour many such crystals, are missing.", "The onsets share the error of HSE06's gap. In our tests on 44 magnetic insulators of 3d metals, HSE06 missed the measured gap, mostly an edge of absorption, by 0.7 eV on average, and was usually too wide.", "Coordinates of k are in the reciprocal axes of the conventional cell.", "The remaining notes are on the crystal's structure and ground state.", "In our tests on oxides, the gap in r²SCAN with a U missed measured ones by 0.5 eV on average, and was about as often too wide as too narrow.", "r²SCAN+U can choose the wrong magnetic order, or give one to a crystal that really has none."], "caution": "The crystal's structure or ground state is in some doubt; see the notes after the results.", "values": {"refractive_index_at_long_wavelengths": 2.07, "electronic_permittivity": 4.3, "refractive_index_at_589_nm": 2.17, "refractive_index_at_589_nm_by_polarisation": {"at 43° from c": 2.15, "at 29° from a": 2.17, "along b": 2.2}, "birefringence_at_long_wavelengths": 0.047, "birefringence_at_589_nm": 0.048, "abbe_number": 15, "onset_of_direct_absorption_at_1_per_μm_eV": 3.69, "onset_above_band_gap_eV": 0.14, "onset_of_direct_absorption_at_10_per_μm_eV": 3.95, "direct_absorption_at_589_nm_per_μm": 0, "efficiency_of_an_ideal_solar_cell_0.5_μm_thick_by_direct_absorption_percent": 0.6}, "structure": {"cell": {"a": 8.383, "b": 9.401, "c": 14.679, "beta": 103.32}, "sites": [["Fe", "4e", 0.0645, -0.0033, 0.2462], ["Fe", "4e", 0.4515, -0.0013, 0.2686], ["V", "4e", 0.11, 0.7707, 0.9213], ["V", "4e", 0.2071, 0.7137, 0.1557], ["V", "4e", 0.2838, 0.209, 0.8414], ["V", "4e", 0.4952, 0.2143, 0.0778], ["O", "4e", 0.033, 0.1146, 0.1303], ["O", "4e", 0.0919, 0.6194, 0.8622], ["O", "4e", 0.0961, 0.141, 0.8234], ["O", "4e", 0.1011, 0.6115, 0.213], ["O", "4e", 0.0979, 0.7369, 0.0378], ["O", "4e", 0.248, 0.6209, 0.7112], ["O", "4e", 0.2658, 0.1134, 0.3044], ["O", "4e", 0.3048, 0.6541, 0.4236], ["O", "4e", 0.3737, 0.2977, 0.4632], ["O", "4e", 0.388, 0.6371, 0.16], ["O", "4e", 0.3934, 0.1178, 0.7803], ["O", "4e", 0.4238, 0.1123, 0.1512], ["O", "4e", 0.489, 0.6193, 0.8838]], "relaxed_in": "r²SCAN+U (U = 2.5 eV on Fe and 1 eV on V)", "starting_structure": "a calculated one from the Materials Project"}, "ground_state": {"method": "r²SCAN+U", "program": "dft", "energy_above_hull_meV_per_atom": 0, "magnetic_order": "antiferromagnetic"}, "notes_on_the_results": {"notes": ["Every transition is moved up by 0.98 eV, which makes the least direct gap 3.59 eV, as in HSE06. The band gap in HSE06 is 3.56 eV, and without phonons nothing is absorbed between the two.", "The transition across r²SCAN+U's least direct gap, at a point near k = (0.41, 0, −0.33), is forbidden or nearly so: its Kane energy 2|p|²/m is under 0.01 eV. The first transition at that point whose mean Kane energy is 1 eV or more lies 0.96 eV higher.", "The polarisations' onsets lie close together: their spread, from where one reaches 1 per μm to where all do, is 0.05 eV.", "Up to 11 eV, the mean ε₂, smoothed by 0.1 eV, has a peak of 6.0 at 5.3 eV.", "The remaining notes are on the crystal's structure and ground state.", "The crystal's relaxation moved far from the starting structure."]}, "run_times": {"this_property": ["HSE06 single point with band energies (76 atoms, 4 k-points, bands at 1 k-point, spin-polarised): 2.0 min on 32 vCPUs (AMD EPYC).", "r²SCAN+U single point with independent-particle optics (76 atoms, 36 k-points, 679 bands, k·p interpolation between the k-points, spin-polarised): 11 min on 16 vCPUs (AMD EPYC).", "r²SCAN+U single point with independent-particle optics (76 atoms, 36 k-points, 1 k-point for the optics, 240 empty bands, spin-polarised): 19 min on 16 vCPUs (AMD EPYC).", "Together these used 9.0 vCPU-hours."]}}